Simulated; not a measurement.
{"material": "amorphous Ta₀.₉Zr₀.₁O₁.₄₉N₀.₆₄ on GaN", "family": "amorphous insulators on GaN and silicon carbide", "design": {"channel": "GaN", "host": "Ta", "guest": "Zr", "share": 0.1, "nitrogen": 0.3}, "what": "one periodic stack of amorphous Ta₀.₉Zr₀.₁O₁.₄₉N₀.₆₄ and GaN(0001), with two interfaces", "formula": "Ga120Ta29Zr3H18N143O53", "method": "Quenched from the melt with the learned potential PET-MAD, and partly relaxed in r²SCAN with the channel's inner planes held. The barriers use this stack's line-up, HSE06 edges for the channel, and dielectric-dependent PBE0 edges for the vibrating glass. The channel is two mirrored halves, whose backs are capped with hydrogen and face each other across a gap.", "check_against_measurements": {"summary": "Barriers for holes were compared with 18 photoemission values from three groups, mostly of simple oxides on GaN. A change of insulator within one group's values was 0.63 eV off, against 1.03 eV for predicting no change, but among the metal oxides alone it was hardly better than predicting no change. Barriers for electrons failed the same check (1.6 eV off, no better than no change), and oxynitrides, the interface's own dipole and the other properties are unchecked.", "properties": {"barrier for holes": {"bar": "missed, with an error in a change of 0.63 eV, where 0.5 was allowed and predicting no change gives 1.03", "least_change_taken_as_resolved": "0.65 eV"}}, "failed": {"barrier for electrons": "an error in a change of 1.63 eV, against a bar of 0.50 and 1.60 for predicting no change"}}, "known_limit": "Against 12 measured cases on GaN and SiC, ten of this method's conduction edges were within about 0.8 eV, as often high as low. MgO's was about 3 eV too low, and that of an oxide of Al and Ti 1.5 eV too high. So a change in the barrier for electrons between insulators was no better than predicting none.", "caveats": ["By our own rule, a cell is partly crystallised if its cations' strongest Bragg peak is over half a perfect crystal's. Glassy ones have 0.15 to 0.4 of it, and some lie between.", "The hybrid's gaps of these glasses can miss those of real films by about 2 eV either way. Silica's is 9.9 eV against a measured 8.9 (Afanas'ev and Stesmans, 2000), and MgO's barriers on GaN are 2.3 eV for holes and 0.1 for electrons, against a measured 1.2 and 2.8 (Supardan and colleagues, 2019)."], "against_photoemission": "This very pair wasn't compared. In the check's Ta₂O₅ on GaN, the insulator's conduction edge over the channel's valence edge is 0.78 eV above one group's measured value, and the barrier for holes is 0.44 eV above one group's measured value. Nitrogen moves the valence edge, and this design may miss by another amount.", "quench_ps": 13.8, "partly_crystallised": false, "strongest_bragg_peak_of_the_cations": 0.332, "barriers_ev": {"electrons": 0.396, "holes": 0.276}, "r2scan_gap_at_one_k_point_ev": 2.252, "largest_force_left_ev_angstrom": 0.088, "structure_from_learned_potential": {"lattice_angstrom": [[9.567, 5.524, 0.0], [-9.567, 5.524, 0.0], [0.0, 0.0, 44.415]], "sites_fractional": [["Ga", 0.0053, 0.5074, 0.6304], ["Ga", 0.1726, 0.8407, 0.6322], ["Ga", 0.0016, 0.0025, 0.6301], ["Ga", 0.1702, 0.3417, 0.6346], ["Ga", 0.335, 0.6707, 0.6322], ["Ga", 0.3435, 0.1751, 0.6358], ["Ga", 0.5035, 0.506, 0.6309], ["Ga", 0.6687, 0.8359, 0.6278], ["Ga", 0.505, 0.0055, 0.6322], ["Ga", 0.6726, 0.3402, 0.6324], ["Ga", 0.8375, 0.6701, 0.6304], ["Ga", 0.84, 0.1679, 0.6331], ["N", 0.1698, 0.6737, 0.6168], ["N", 0.3385, 0.008, 0.618], ["N", 0.1725, 0.1737, 0.6199], ["N", 0.3331, 0.504, 0.6174], ["N", 0.4992, 0.8363, 0.6165], ["N", 0.5062, 0.3387, 0.6175], ["N", 0.6715, 0.6694, 0.6164], ["N", 0.8382, 0.0047, 0.6157], ["N", 0.674, 0.1721, 0.6186], ["N", 0.8371, 0.5033, 0.6168], ["N", 0.0049, 0.8373, 0.6169], ["N", 0.0035, 0.337, 0.6186], ["Ga", 0.1674, 0.668, 0.5732], ["Ga", 0.3341, 0.0016, 0.574], ["Ga", 0.1689, 0.1687, 0.5746], ["Ga", 0.3326, 0.5003, 0.5736], ["Ga", 0.4987, 0.8335, 0.573], ["Ga", 0.5005, 0.3333, 0.5738], ["Ga", 0.6671, 0.6662, 0.5727], ["Ga", 0.8344, 0.0013, 0.5725], ["Ga", 0.6678, 0.1675, 0.574], ["Ga", 0.8333, 0.4998, 0.573], ["Ga", 0.0011, 0.8337, 0.573], ["Ga", 0.0007, 0.3333, 0.5739], ["N", 0.0, 0.5, 0.5588], ["N", 0.1667, 0.8333, 0.5588], ["N", 0.0, 0.0, 0.5588], ["N", 0.1667, 0.3333, 0.5588], ["N", 0.3333, 0.6667, 0.5588], ["N", 0.3333, 0.1667, 0.5588], ["N", 0.5, 0.5, 0.5588], ["N", 0.6667, 0.8333, 0.5588], ["N", 0.5, 0.0, 0.5588], ["N", 0.6667, 0.3333, 0.5588], ["N", 0.8333, 0.6667, 0.5588], ["N", 0.8333, 0.1667, 0.5588], ["Ga", 0.0, 0.5, 0.5148], ["Ga", 0.1667, 0.8333, 0.5148], ["Ga", 0.0, 0.0, 0.5148], ["Ga", 0.1667, 0.3333, 0.5148], ["Ga", 0.3333, 0.6667, 0.5148], ["Ga", 0.3333, 0.1667, 0.5148], ["Ga", 0.5, 0.5, 0.5148], ["Ga", 0.6667, 0.8333, 0.5148], ["Ga", 0.5, 0.0, 0.5148], ["Ga", 0.6667, 0.3333, 0.5148], ["Ga", 0.8333, 0.6667, 0.5148], ["Ga", 0.8333, 0.1667, 0.5148], ["N", 0.1667, 0.6667, 0.5003], ["N", 0.3333, 1.0, 0.5003], ["N", 0.1667, 0.1667, 0.5003], ["N", 0.3333, 0.5, 0.5003], ["N", 0.5, 0.8333, 0.5003], ["N", 0.5, 0.3333, 0.5003], ["N", 0.6667, 0.6667, 0.5003], ["N", 0.8333, 1.0, 0.5003], ["N", 0.6667, 0.1667, 0.5003], ["N", 0.8333, 0.5, 0.5003], ["N", 0.0, 0.8333, 0.5003], ["N", 1.0, 0.3333, 0.5003], ["Ga", 0.1667, 0.6667, 0.4563], ["Ga", 0.3333, 1.0, 0.4563], ["Ga", 0.1667, 0.1667, 0.4563], ["Ga", 0.3333, 0.5, 0.4563], ["Ga", 0.5, 0.8333, 0.4563], ["Ga", 0.5, 0.3333, 0.4563], ["Ga", 0.6667, 0.6667, 0.4563], ["Ga", 0.8333, 1.0, 0.4563], ["Ga", 0.6667, 0.1667, 0.4563], ["Ga", 0.8333, 0.5, 0.4563], ["Ga", 0.0, 0.8333, 0.4563], ["Ga", 1.0, 0.3333, 0.4563], ["N", 0.0, 0.5, 0.4419], ["N", 0.1667, 0.8333, 0.4419], ["N", 0.0, 0.0, 0.4419], ["N", 0.1667, 0.3333, 0.4419], ["N", 0.3333, 0.6667, 0.4419], ["N", 0.3333, 0.1667, 0.4419], ["N", 0.5, 0.5, 0.4419], ["N", 0.6667, 0.8333, 0.4419], ["N", 0.5, 0.0, 0.4419], ["N", 0.6667, 0.3333, 0.4419], ["N", 0.8333, 0.6667, 0.4419], ["N", 0.8333, 0.1667, 0.4419], ["Ga", 0.0, 0.5, 0.3978], ["Ga", 0.1667, 0.8333, 0.3978], ["Ga", 0.0, 0.0, 0.3978], ["Ga", 0.1667, 0.3333, 0.3978], ["Ga", 0.3333, 0.6667, 0.3978], ["Ga", 0.3333, 0.1667, 0.3978], ["Ga", 0.5, 0.5, 0.3978], ["Ga", 0.6667, 0.8333, 0.3978], ["Ga", 0.5, 0.0, 0.3978], ["Ga", 0.6667, 0.3333, 0.3978], ["Ga", 0.8333, 0.6667, 0.3978], ["Ga", 0.8333, 0.1667, 0.3978], ["N", 0.1667, 0.6667, 0.3834], ["N", 0.3333, 1.0, 0.3834], ["N", 0.1667, 0.1667, 0.3834], ["N", 0.3333, 0.5, 0.3834], ["N", 0.5, 0.8333, 0.3834], ["N", 0.5, 0.3333, 0.3834], ["N", 0.6667, 0.6667, 0.3834], ["N", 0.8333, 1.0, 0.3834], ["N", 0.6667, 0.1667, 0.3834], ["N", 0.8333, 0.5, 0.3834], ["N", 0.0, 0.8333, 0.3834], ["N", 1.0, 0.3333, 0.3834], ["H", 0.3333, 1.0, 0.3604], ["H", 0.1667, 0.1667, 0.3604], ["H", 0.3333, 0.5, 0.3604], ["H", 0.5, 0.8333, 0.3604], ["H", 0.6667, 0.6667, 0.3604], ["H", 0.6667, 0.1667, 0.3604], ["H", 0.8333, 0.5, 0.3604], ["H", 0.0, 0.8333, 0.3604], ["H", 1.0, 0.3333, 0.3604], ["Ga", 0.996, 0.4962, 0.9999], ["Ga", 0.1656, 0.8348, 0.9985], ["Ga", 0.9948, 0.9948, 0.9994], ["Ga", 0.1611, 0.3333, 0.9997], ["Ga", 0.3305, 0.6659, 0.0008], ["Ga", 0.3327, 0.1653, 0.0], ["Ga", 0.4932, 0.496, 0.0002], ["Ga", 0.6613, 0.8307, 0.0007], ["Ga", 0.495, 0.9952, 1.0], ["Ga", 0.6611, 0.3347, 0.0011], ["Ga", 0.8336, 0.6657, 0.0016], ["Ga", 0.8308, 0.1643, 0.0005], ["N", 0.1621, 0.6655, 0.0132], ["N", 0.3314, 0.9989, 0.0148], ["N", 0.1628, 0.1654, 0.0123], ["N", 0.3272, 0.4982, 0.0151], ["N", 0.4956, 0.8315, 0.0156], ["N", 0.4944, 0.3316, 0.0159], ["N", 0.6637, 0.6635, 0.0136], ["N", 0.8298, 0.997, 0.0142], ["N", 0.6625, 0.165, 0.013], ["N", 0.8321, 0.4983, 0.0153], ["N", 0.9993, 0.8326, 0.0152], ["N", 0.9961, 0.3313, 0.015], ["Ga", 0.166, 0.6669, 0.0578], ["Ga", 0.3331, 0.9997, 0.0583], ["Ga", 0.1664, 0.1667, 0.0577], ["Ga", 0.3325, 0.4998, 0.0586], ["Ga", 0.4993, 0.8332, 0.0589], ["Ga", 0.4991, 0.3331, 0.0589], ["Ga", 0.6662, 0.666, 0.0582], ["Ga", 0.8332, 0.9995, 0.0583], ["Ga", 0.6659, 0.1663, 0.058], ["Ga", 0.8337, 0.4998, 0.0588], ["Ga", 0.0007, 0.8335, 0.0586], ["Ga", 1.0, 0.3335, 0.0586], ["N", 0.0, 0.5, 0.0729], ["N", 0.1667, 0.8333, 0.0729], ["N", 0.0, 0.0, 0.0729], ["N", 0.1667, 0.3333, 0.0729], ["N", 0.3333, 0.6667, 0.0729], ["N", 0.3333, 0.1667, 0.0729], ["N", 0.5, 0.5, 0.0729], ["N", 0.6667, 0.8333, 0.0729], ["N", 0.5, 0.0, 0.0729], ["N", 0.6667, 0.3333, 0.0729], ["N", 0.8333, 0.6667, 0.0729], ["N", 0.8333, 0.1667, 0.0729], ["Ga", 0.0, 0.5, 0.1169], ["Ga", 0.1667, 0.8333, 0.1169], ["Ga", 0.0, 0.0, 0.1169], ["Ga", 0.1667, 0.3333, 0.1169], ["Ga", 0.3333, 0.6667, 0.1169], ["Ga", 0.3333, 0.1667, 0.1169], ["Ga", 0.5, 0.5, 0.1169], ["Ga", 0.6667, 0.8333, 0.1169], ["Ga", 0.5, 0.0, 0.1169], ["Ga", 0.6667, 0.3333, 0.1169], ["Ga", 0.8333, 0.6667, 0.1169], ["Ga", 0.8333, 0.1667, 0.1169], ["N", 0.1667, 0.6667, 0.1314], ["N", 0.3333, 1.0, 0.1314], ["N", 0.1667, 0.1667, 0.1314], ["N", 0.3333, 0.5, 0.1314], ["N", 0.5, 0.8333, 0.1314], ["N", 0.5, 0.3333, 0.1314], ["N", 0.6667, 0.6667, 0.1314], ["N", 0.8333, 1.0, 0.1314], ["N", 0.6667, 0.1667, 0.1314], ["N", 0.8333, 0.5, 0.1314], ["N", 0.0, 0.8333, 0.1314], ["N", 1.0, 0.3333, 0.1314], ["Ga", 0.1667, 0.6667, 0.1754], ["Ga", 0.3333, 1.0, 0.1754], ["Ga", 0.1667, 0.1667, 0.1754], ["Ga", 0.3333, 0.5, 0.1754], ["Ga", 0.5, 0.8333, 0.1754], ["Ga", 0.5, 0.3333, 0.1754], ["Ga", 0.6667, 0.6667, 0.1754], ["Ga", 0.8333, 1.0, 0.1754], ["Ga", 0.6667, 0.1667, 0.1754], ["Ga", 0.8333, 0.5, 0.1754], ["Ga", 0.0, 0.8333, 0.1754], ["Ga", 1.0, 0.3333, 0.1754], ["N", 0.0, 0.5, 0.1898], ["N", 0.1667, 0.8333, 0.1898], ["N", 0.0, 0.0, 0.1898], ["N", 0.1667, 0.3333, 0.1898], ["N", 0.3333, 0.6667, 0.1898], ["N", 0.3333, 0.1667, 0.1898], ["N", 0.5, 0.5, 0.1898], ["N", 0.6667, 0.8333, 0.1898], ["N", 0.5, 0.0, 0.1898], ["N", 0.6667, 0.3333, 0.1898], ["N", 0.8333, 0.6667, 0.1898], ["N", 0.8333, 0.1667, 0.1898], ["Ga", 0.0, 0.5, 0.2339], ["Ga", 0.1667, 0.8333, 0.2339], ["Ga", 0.0, 0.0, 0.2339], ["Ga", 0.1667, 0.3333, 0.2339], ["Ga", 0.3333, 0.6667, 0.2339], ["Ga", 0.3333, 0.1667, 0.2339], ["Ga", 0.5, 0.5, 0.2339], ["Ga", 0.6667, 0.8333, 0.2339], ["Ga", 0.5, 0.0, 0.2339], ["Ga", 0.6667, 0.3333, 0.2339], ["Ga", 0.8333, 0.6667, 0.2339], ["Ga", 0.8333, 0.1667, 0.2339], ["N", 0.1667, 0.6667, 0.2483], ["N", 0.3333, 1.0, 0.2483], ["N", 0.1667, 0.1667, 0.2483], ["N", 0.3333, 0.5, 0.2483], ["N", 0.5, 0.8333, 0.2483], ["N", 0.5, 0.3333, 0.2483], ["N", 0.6667, 0.6667, 0.2483], ["N", 0.8333, 1.0, 0.2483], ["N", 0.6667, 0.1667, 0.2483], ["N", 0.8333, 0.5, 0.2483], ["N", 0.0, 0.8333, 0.2483], ["N", 1.0, 0.3333, 0.2483], ["H", 0.3333, 1.0, 0.2713], ["H", 0.1667, 0.1667, 0.2713], ["H", 0.3333, 0.5, 0.2713], ["H", 0.5, 0.8333, 0.2713], ["H", 0.6667, 0.6667, 0.2713], ["H", 0.6667, 0.1667, 0.2713], ["H", 0.8333, 0.5, 0.2713], ["H", 0.0, 0.8333, 0.2713], ["H", 1.0, 0.3333, 0.2713], ["O", 0.1907, 0.2388, 0.7277], ["O", 0.4249, 0.6509, 0.9091], ["O", 0.9835, 0.461, 0.7242], ["Ta", 0.6805, 0.9823, 0.6959], ["O", 0.1767, 0.952, 0.9049], ["O", 0.2507, 0.9377, 0.8514], ["N", 0.1843, 0.7652, 0.7922], ["O", 0.3634, 0.1655, 0.9585], ["N", 0.3012, 0.6756, 0.6744], ["O", 0.5183, 0.8247, 0.7165], ["O", 0.6926, 0.1551, 0.7193], ["Ta", 0.1818, 0.546, 0.7048], ["O", 0.8076, 0.967, 0.7943], ["N", 0.323, 0.5277, 0.7287], ["Ta", 0.2458, 0.1851, 0.7648], ["O", 0.1419, 0.3554, 0.9572], ["Ta", 0.8273, 0.2854, 0.7492], ["Ta", 0.5023, 0.3477, 0.932], ["O", 0.6704, 0.8557, 0.6679], ["N", 0.7309, 0.4044, 0.7333], ["O", 0.8091, 0.9717, 0.7218], ["O", 0.4842, 0.5141, 0.6711], ["Ta", 0.2209, 0.3389, 0.87], ["O", 0.0891, 0.5411, 0.8404], ["Zr", 0.5325, 0.2022, 0.7041], ["Ta", 0.071, 0.9454, 0.865], ["N", 0.5339, 0.5844, 0.7822], ["O", 0.1684, 0.3559, 0.6785], ["N", 0.4846, 0.8172, 0.774], ["Ta", 0.501, 0.8206, 0.9313], ["N", 0.1758, 0.8644, 0.9564], ["O", 0.3596, 0.3765, 0.906], ["Ta", 0.516, 0.4826, 0.8165], ["N", 0.619, 0.389, 0.7952], ["O", 0.0851, 0.0136, 0.8229], ["Ta", 0.6312, 0.9645, 0.7981], ["O", 0.7039, 0.1444, 0.7775], ["N", 0.4656, 0.0063, 0.8069], ["Ta", 0.1603, 0.7389, 0.8341], ["O", 0.4067, 0.9046, 0.904], ["Ta", 0.4709, 0.1988, 0.8041], ["O", 0.3341, 0.7697, 0.85], ["Ta", 0.3449, 0.8866, 0.771], ["O", 0.6593, 0.8943, 0.9046], ["O", 0.9505, 0.2297, 0.7387], ["O", 0.0815, 0.2952, 0.8377], ["Ta", 0.3455, 0.8555, 0.6951], ["N", 0.4452, 0.3014, 0.7379], ["O", 0.8658, 0.6703, 0.6721], ["Zr", 0.9989, 0.1227, 0.7075], ["O", 0.3758, 0.4601, 0.8466], ["N", 0.4459, 0.4649, 0.959], ["Ta", 0.8183, 0.586, 0.8675], ["O", 0.8548, 0.1391, 0.6747], ["O", 0.1774, 0.1574, 0.8729], ["Ta", 0.9319, 0.3687, 0.8297], ["O", 0.9893, 0.9786, 0.6722], ["O", 0.9775, 0.9575, 0.9584], ["N", 0.5125, 0.0112, 0.6756], ["N", 0.6026, 0.912, 0.8407], ["Ta", 0.9593, 0.2911, 0.929], ["Ta", 0.8657, 0.5162, 0.6992], ["Ta", 0.4934, 0.6715, 0.744], ["O", 0.1462, 0.4065, 0.902], ["O", 0.9341, 0.874, 0.8977], ["O", 0.4703, 0.963, 0.9578], ["O", 0.8319, 0.344, 0.9119], ["O", 0.2333, 0.7145, 0.7281], ["O", 0.9659, 0.4671, 0.9577], ["O", 0.6226, 0.8243, 0.9606], ["Ta", 0.3397, 0.001, 0.9311], ["N", 0.3854, 0.2114, 0.6776], ["Ta", 0.971, 0.0928, 0.8159], ["O", 0.0087, 0.5152, 0.6726], ["Ta", 0.0068, 0.8372, 0.9343], ["N", 0.4912, 0.2032, 0.8464], ["O", 0.9068, 0.1593, 0.8987], ["Ta", 0.608, 0.4583, 0.7534], ["N", 0.8081, 0.4181, 0.8527], ["O", 0.3367, 0.659, 0.9586], ["O", 0.9344, 0.6457, 0.9074], ["O", 0.9169, 0.3892, 0.7894], ["Ta", 0.456, 0.9695, 0.8534], ["Ta", 0.8213, 0.4901, 0.9361], ["O", 0.7004, 0.3634, 0.675], ["O", 0.3906, 0.9858, 0.7299], ["Ta", 0.6216, 0.2673, 0.8791], ["Zr", 0.3606, 0.3705, 0.6984], ["O", 0.8541, 0.1718, 0.9593], ["O", 0.8977, 0.9828, 0.8544], ["N", 0.6564, 0.3784, 0.9602], ["N", 0.6368, 0.1047, 0.8771], ["O", 0.9497, 0.6861, 0.7224], ["O", 0.618, 0.6112, 0.7281], ["N", 0.3519, 0.2876, 0.7996], ["N", 0.6678, 0.4574, 0.9029], ["N", 0.1847, 0.8636, 0.6767], ["Ta", 0.0225, 0.8475, 0.6964], ["Ta", 0.3186, 0.4916, 0.9349], ["O", 0.0682, 0.9783, 0.7269], ["O", 0.0784, 0.1695, 0.7804], ["O", 0.8694, 0.6689, 0.9597], ["O", 0.834, 0.1639, 0.8326], ["O", 0.6728, 0.5857, 0.8446], ["Ta", 0.7492, 0.0112, 0.8724], ["N", 0.4675, 0.1816, 0.9088], ["O", 0.3039, 0.0544, 0.7753], ["N", 0.9881, 0.7428, 0.8502]]}, "structure_after_r2scan": {"lattice_angstrom": [[9.567, 5.524, 0.0], [-9.567, 5.524, 0.0], [0.0, 0.0, 44.415]], "sites_fractional": [["Ga", 0.0064, 0.5061, 0.6311], ["Ga", 0.1736, 0.8406, 0.6323], ["Ga", 0.0027, 0.0014, 0.6299], ["Ga", 0.1702, 0.3346, 0.6333], ["Ga", 0.3338, 0.6694, 0.6333], ["Ga", 0.3459, 0.1742, 0.6353], ["Ga", 0.504, 0.5055, 0.6311], ["Ga", 0.6699, 0.8354, 0.6278], ["Ga", 0.5066, 0.0046, 0.6315], ["Ga", 0.6741, 0.3408, 0.6323], ["Ga", 0.839, 0.6702, 0.6305], ["Ga", 0.8409, 0.1675, 0.6326], ["N", 0.1701, 0.6729, 0.6172], ["N", 0.3398, 0.0067, 0.6178], ["N", 0.1741, 0.1698, 0.6188], ["N", 0.3329, 0.503, 0.6178], ["N", 0.4993, 0.8339, 0.6167], ["N", 0.508, 0.3395, 0.6173], ["N", 0.6726, 0.6689, 0.6166], ["N", 0.8393, 0.0042, 0.6156], ["N", 0.6753, 0.1728, 0.6184], ["N", 0.8393, 0.5037, 0.6169], ["N", 0.0062, 0.8366, 0.6168], ["N", 0.0049, 0.3368, 0.6185], ["Ga", 0.1675, 0.668, 0.5735], ["Ga", 0.334, 0.0015, 0.5739], ["Ga", 0.1689, 0.1678, 0.5742], ["Ga", 0.3327, 0.5006, 0.5738], ["Ga", 0.4984, 0.833, 0.5731], ["Ga", 0.5007, 0.3335, 0.5737], ["Ga", 0.6672, 0.6661, 0.5728], ["Ga", 0.8346, 0.0012, 0.5724], ["Ga", 0.668, 0.1677, 0.5739], ["Ga", 0.8338, 0.5, 0.5732], ["Ga", 0.0012, 0.8336, 0.573], ["Ga", 0.0009, 0.3336, 0.5739], ["N", 0.0, 0.5, 0.5588], ["N", 0.1667, 0.8333, 0.5588], ["N", 0.0, 0.0, 0.5588], ["N", 0.1667, 0.3333, 0.5588], ["N", 0.3333, 0.6667, 0.5588], ["N", 0.3333, 0.1667, 0.5588], ["N", 0.5, 0.5, 0.5588], ["N", 0.6667, 0.8333, 0.5588], ["N", 0.5, 0.0, 0.5588], ["N", 0.6667, 0.3333, 0.5588], ["N", 0.8333, 0.6667, 0.5588], ["N", 0.8333, 0.1667, 0.5588], ["Ga", 0.0, 0.5, 0.5148], ["Ga", 0.1667, 0.8333, 0.5148], ["Ga", 0.0, 0.0, 0.5148], ["Ga", 0.1667, 0.3333, 0.5148], ["Ga", 0.3333, 0.6667, 0.5148], ["Ga", 0.3333, 0.1667, 0.5148], ["Ga", 0.5, 0.5, 0.5148], ["Ga", 0.6667, 0.8333, 0.5148], ["Ga", 0.5, 0.0, 0.5148], ["Ga", 0.6667, 0.3333, 0.5148], ["Ga", 0.8333, 0.6667, 0.5148], ["Ga", 0.8333, 0.1667, 0.5148], ["N", 0.1667, 0.6667, 0.5003], ["N", 0.3333, 1.0, 0.5003], ["N", 0.1667, 0.1667, 0.5003], ["N", 0.3333, 0.5, 0.5003], ["N", 0.5, 0.8333, 0.5003], ["N", 0.5, 0.3333, 0.5003], ["N", 0.6667, 0.6667, 0.5003], ["N", 0.8333, 1.0, 0.5003], ["N", 0.6667, 0.1667, 0.5003], ["N", 0.8333, 0.5, 0.5003], ["N", 0.0, 0.8333, 0.5003], ["N", 1.0, 0.3333, 0.5003], ["Ga", 0.1667, 0.6667, 0.4563], ["Ga", 0.3333, 1.0, 0.4563], ["Ga", 0.1667, 0.1667, 0.4563], ["Ga", 0.3333, 0.5, 0.4563], ["Ga", 0.5, 0.8333, 0.4563], ["Ga", 0.5, 0.3333, 0.4563], ["Ga", 0.6667, 0.6667, 0.4563], ["Ga", 0.8333, 1.0, 0.4563], ["Ga", 0.6667, 0.1667, 0.4563], ["Ga", 0.8333, 0.5, 0.4563], ["Ga", 0.0, 0.8333, 0.4563], ["Ga", 1.0, 0.3333, 0.4563], ["N", 0.0, 0.5, 0.4419], ["N", 0.1667, 0.8333, 0.4419], ["N", 0.0, 0.0, 0.4419], ["N", 0.1667, 0.3333, 0.4419], ["N", 0.3333, 0.6667, 0.4419], ["N", 0.3333, 0.1667, 0.4419], ["N", 0.5, 0.5, 0.4419], ["N", 0.6667, 0.8333, 0.4419], ["N", 0.5, 0.0, 0.4419], ["N", 0.6667, 0.3333, 0.4419], ["N", 0.8333, 0.6667, 0.4419], ["N", 0.8333, 0.1667, 0.4419], ["Ga", 0.0, 0.5, 0.3978], ["Ga", 0.1667, 0.8333, 0.3978], ["Ga", 0.0, 0.0, 0.3978], ["Ga", 0.1667, 0.3333, 0.3978], ["Ga", 0.3333, 0.6667, 0.3978], ["Ga", 0.3333, 0.1667, 0.3978], ["Ga", 0.5, 0.5, 0.3978], ["Ga", 0.6667, 0.8333, 0.3978], ["Ga", 0.5, 0.0, 0.3978], ["Ga", 0.6667, 0.3333, 0.3978], ["Ga", 0.8333, 0.6667, 0.3978], ["Ga", 0.8333, 0.1667, 0.3978], ["N", 0.1667, 0.6667, 0.3834], ["N", 0.3333, 1.0, 0.3834], ["N", 0.1667, 0.1667, 0.3834], ["N", 0.3333, 0.5, 0.3834], ["N", 0.5, 0.8333, 0.3834], ["N", 0.5, 0.3333, 0.3834], ["N", 0.6667, 0.6667, 0.3834], ["N", 0.8333, 1.0, 0.3834], ["N", 0.6667, 0.1667, 0.3834], ["N", 0.8333, 0.5, 0.3834], ["N", 0.0, 0.8333, 0.3834], ["N", 1.0, 0.3333, 0.3834], ["H", 0.3333, 1.0, 0.3604], ["H", 0.1667, 0.1667, 0.3604], ["H", 0.3333, 0.5, 0.3604], ["H", 0.5, 0.8333, 0.3604], ["H", 0.6667, 0.6667, 0.3604], ["H", 0.6667, 0.1667, 0.3604], ["H", 0.8333, 0.5, 0.3604], ["H", 0.0, 0.8333, 0.3604], ["H", 1.0, 0.3333, 0.3604], ["Ga", 0.9951, 0.4941, 0.9999], ["Ga", 0.1646, 0.833, 0.9983], ["Ga", 0.9938, 0.9929, 0.9991], ["Ga", 0.1599, 0.3313, 0.9997], ["Ga", 0.3297, 0.6638, 0.0006], ["Ga", 0.3324, 0.1638, 0.9998], ["Ga", 0.4919, 0.4938, 0.9996], ["Ga", 0.6602, 0.8293, 0.0002], ["Ga", 0.4935, 0.9931, 0.9999], ["Ga", 0.6604, 0.3334, 0.0007], ["Ga", 0.8332, 0.6643, 0.0016], ["Ga", 0.8298, 0.1622, 0.0006], ["N", 0.1616, 0.6636, 0.0131], ["N", 0.3307, 0.9975, 0.0147], ["N", 0.1621, 0.1636, 0.0122], ["N", 0.3264, 0.4963, 0.0149], ["N", 0.4947, 0.8297, 0.0154], ["N", 0.4939, 0.3304, 0.0156], ["N", 0.6628, 0.662, 0.0133], ["N", 0.829, 0.9951, 0.0141], ["N", 0.6617, 0.1634, 0.0129], ["N", 0.8314, 0.4969, 0.0152], ["N", 0.9986, 0.8313, 0.0151], ["N", 0.9951, 0.3296, 0.015], ["Ga", 0.1659, 0.6667, 0.0578], ["Ga", 0.333, 0.9996, 0.0583], ["Ga", 0.1663, 0.1664, 0.0575], ["Ga", 0.3325, 0.4996, 0.0585], ["Ga", 0.4992, 0.833, 0.0588], ["Ga", 0.499, 0.333, 0.0588], ["Ga", 0.666, 0.6658, 0.058], ["Ga", 0.8331, 0.9992, 0.0582], ["Ga", 0.6657, 0.1661, 0.0579], ["Ga", 0.8335, 0.4997, 0.0587], ["Ga", 0.0006, 0.8334, 0.0585], ["Ga", 0.9998, 0.3333, 0.0586], ["N", 0.0, 0.5, 0.0729], ["N", 0.1667, 0.8333, 0.0729], ["N", 0.0, 0.0, 0.0729], ["N", 0.1667, 0.3333, 0.0729], ["N", 0.3333, 0.6667, 0.0729], ["N", 0.3333, 0.1667, 0.0729], ["N", 0.5, 0.5, 0.0729], ["N", 0.6667, 0.8333, 0.0729], ["N", 0.5, 0.0, 0.0729], ["N", 0.6667, 0.3333, 0.0729], ["N", 0.8333, 0.6667, 0.0729], ["N", 0.8333, 0.1667, 0.0729], ["Ga", 0.0, 0.5, 0.1169], ["Ga", 0.1667, 0.8333, 0.1169], ["Ga", 0.0, 0.0, 0.1169], ["Ga", 0.1667, 0.3333, 0.1169], ["Ga", 0.3333, 0.6667, 0.1169], ["Ga", 0.3333, 0.1667, 0.1169], ["Ga", 0.5, 0.5, 0.1169], ["Ga", 0.6667, 0.8333, 0.1169], ["Ga", 0.5, 0.0, 0.1169], ["Ga", 0.6667, 0.3333, 0.1169], ["Ga", 0.8333, 0.6667, 0.1169], ["Ga", 0.8333, 0.1667, 0.1169], ["N", 0.1667, 0.6667, 0.1314], ["N", 0.3333, 1.0, 0.1314], ["N", 0.1667, 0.1667, 0.1314], ["N", 0.3333, 0.5, 0.1314], ["N", 0.5, 0.8333, 0.1314], ["N", 0.5, 0.3333, 0.1314], ["N", 0.6667, 0.6667, 0.1314], ["N", 0.8333, 1.0, 0.1314], ["N", 0.6667, 0.1667, 0.1314], ["N", 0.8333, 0.5, 0.1314], ["N", 0.0, 0.8333, 0.1314], ["N", 1.0, 0.3333, 0.1314], ["Ga", 0.1667, 0.6667, 0.1754], ["Ga", 0.3333, 1.0, 0.1754], ["Ga", 0.1667, 0.1667, 0.1754], ["Ga", 0.3333, 0.5, 0.1754], ["Ga", 0.5, 0.8333, 0.1754], ["Ga", 0.5, 0.3333, 0.1754], ["Ga", 0.6667, 0.6667, 0.1754], ["Ga", 0.8333, 1.0, 0.1754], ["Ga", 0.6667, 0.1667, 0.1754], ["Ga", 0.8333, 0.5, 0.1754], ["Ga", 0.0, 0.8333, 0.1754], ["Ga", 1.0, 0.3333, 0.1754], ["N", 0.0, 0.5, 0.1898], ["N", 0.1667, 0.8333, 0.1898], ["N", 0.0, 0.0, 0.1898], ["N", 0.1667, 0.3333, 0.1898], ["N", 0.3333, 0.6667, 0.1898], ["N", 0.3333, 0.1667, 0.1898], ["N", 0.5, 0.5, 0.1898], ["N", 0.6667, 0.8333, 0.1898], ["N", 0.5, 0.0, 0.1898], ["N", 0.6667, 0.3333, 0.1898], ["N", 0.8333, 0.6667, 0.1898], ["N", 0.8333, 0.1667, 0.1898], ["Ga", 0.0, 0.5, 0.2339], ["Ga", 0.1667, 0.8333, 0.2339], ["Ga", 0.0, 0.0, 0.2339], ["Ga", 0.1667, 0.3333, 0.2339], ["Ga", 0.3333, 0.6667, 0.2339], ["Ga", 0.3333, 0.1667, 0.2339], ["Ga", 0.5, 0.5, 0.2339], ["Ga", 0.6667, 0.8333, 0.2339], ["Ga", 0.5, 0.0, 0.2339], ["Ga", 0.6667, 0.3333, 0.2339], ["Ga", 0.8333, 0.6667, 0.2339], ["Ga", 0.8333, 0.1667, 0.2339], ["N", 0.1667, 0.6667, 0.2483], ["N", 0.3333, 1.0, 0.2483], ["N", 0.1667, 0.1667, 0.2483], ["N", 0.3333, 0.5, 0.2483], ["N", 0.5, 0.8333, 0.2483], ["N", 0.5, 0.3333, 0.2483], ["N", 0.6667, 0.6667, 0.2483], ["N", 0.8333, 1.0, 0.2483], ["N", 0.6667, 0.1667, 0.2483], ["N", 0.8333, 0.5, 0.2483], ["N", 0.0, 0.8333, 0.2483], ["N", 1.0, 0.3333, 0.2483], ["H", 0.3333, 1.0, 0.2713], ["H", 0.1667, 0.1667, 0.2713], ["H", 0.3333, 0.5, 0.2713], ["H", 0.5, 0.8333, 0.2713], ["H", 0.6667, 0.6667, 0.2713], ["H", 0.6667, 0.1667, 0.2713], ["H", 0.8333, 0.5, 0.2713], ["H", 0.0, 0.8333, 0.2713], ["H", 1.0, 0.3333, 0.2713], ["O", 0.1963, 0.2514, 0.7292], ["O", 0.4183, 0.644, 0.9086], ["O", 0.9869, 0.4706, 0.7259], ["Ta", 0.6908, 0.9831, 0.6962], ["O", 0.1753, 0.9465, 0.9049], ["O", 0.2475, 0.9304, 0.8501], ["N", 0.1833, 0.7581, 0.7921], ["O", 0.3616, 0.1609, 0.9584], ["N", 0.3, 0.6761, 0.676], ["O", 0.5253, 0.827, 0.7164], ["O", 0.6979, 0.1566, 0.7177], ["Ta", 0.185, 0.5626, 0.7091], ["O", 0.8028, 0.9538, 0.7943], ["N", 0.3252, 0.5307, 0.7278], ["Ta", 0.2384, 0.1744, 0.7638], ["O", 0.1389, 0.3499, 0.9573], ["Ta", 0.829, 0.2854, 0.7488], ["Ta", 0.5019, 0.344, 0.9315], ["O", 0.6759, 0.8557, 0.6679], ["N", 0.7335, 0.4039, 0.7333], ["O", 0.8231, 0.9751, 0.7206], ["O", 0.486, 0.5133, 0.6712], ["Ta", 0.2163, 0.3293, 0.8701], ["O", 0.0883, 0.5314, 0.8395], ["Zr", 0.5383, 0.2042, 0.7046], ["Ta", 0.0693, 0.9353, 0.8644], ["N", 0.5241, 0.5742, 0.7819], ["O", 0.1658, 0.3183, 0.6761], ["N", 0.4857, 0.8133, 0.7741], ["Ta", 0.495, 0.8132, 0.9312], ["N", 0.1732, 0.8574, 0.9562], ["O", 0.3555, 0.3705, 0.9056], ["Ta", 0.5103, 0.4747, 0.8161], ["N", 0.6103, 0.3799, 0.7948], ["O", 0.0784, 0.0004, 0.8222], ["Ta", 0.6329, 0.9613, 0.798], ["O", 0.706, 0.1378, 0.7754], ["N", 0.4661, 0.002, 0.8063], ["Ta", 0.1586, 0.7293, 0.8339], ["O", 0.4043, 0.899, 0.9046], ["Ta", 0.4616, 0.1888, 0.8045], ["O", 0.3317, 0.7628, 0.8507], ["Ta", 0.3427, 0.8806, 0.7707], ["O", 0.6531, 0.8804, 0.9038], ["O", 0.9557, 0.2374, 0.7359], ["O", 0.0747, 0.2832, 0.8375], ["Ta", 0.3573, 0.8651, 0.6948], ["N", 0.4473, 0.2976, 0.737], ["O", 0.8718, 0.6734, 0.672], ["Zr", 0.0124, 0.1345, 0.7059], ["O", 0.3688, 0.4484, 0.8461], ["N", 0.4425, 0.4589, 0.9585], ["Ta", 0.8137, 0.5779, 0.8672], ["O", 0.8571, 0.1397, 0.6738], ["O", 0.1757, 0.1492, 0.8719], ["Ta", 0.9285, 0.3598, 0.8294], ["O", 0.9952, 0.9793, 0.6719], ["O", 0.9763, 0.9537, 0.9581], ["N", 0.5183, 0.0107, 0.6746], ["N", 0.5994, 0.9058, 0.8406], ["Ta", 0.9565, 0.285, 0.9291], ["Ta", 0.8685, 0.521, 0.699], ["Ta", 0.4953, 0.6715, 0.7442], ["O", 0.1405, 0.3981, 0.9019], ["O", 0.9332, 0.8674, 0.8971], ["O", 0.4665, 0.9581, 0.958], ["O", 0.8296, 0.3378, 0.9121], ["O", 0.2431, 0.7282, 0.7312], ["O", 0.9649, 0.4621, 0.9577], ["O", 0.6195, 0.8204, 0.9603], ["Ta", 0.3378, 0.9972, 0.9311], ["N", 0.3916, 0.2098, 0.677], ["Ta", 0.9673, 0.083, 0.8157], ["O", 0.0105, 0.5145, 0.6736], ["Ta", 0.0045, 0.8322, 0.9342], ["N", 0.4887, 0.1926, 0.8466], ["O", 0.9019, 0.1517, 0.8986], ["Ta", 0.6073, 0.4542, 0.7535], ["N", 0.8043, 0.4101, 0.8525], ["O", 0.3338, 0.6531, 0.9584], ["O", 0.9308, 0.6394, 0.9072], ["O", 0.9147, 0.3827, 0.7891], ["Ta", 0.4555, 0.962, 0.8525], ["Ta", 0.8219, 0.4863, 0.9361], ["O", 0.7058, 0.368, 0.6747], ["O", 0.4006, 0.9918, 0.7294], ["Ta", 0.6211, 0.2592, 0.8789], ["Zr", 0.3594, 0.3638, 0.6972], ["O", 0.8512, 0.1662, 0.9594], ["O", 0.8935, 0.975, 0.8541], ["N", 0.6547, 0.3744, 0.9597], ["N", 0.6343, 0.0966, 0.8774], ["O", 0.9536, 0.6917, 0.7225], ["O", 0.6214, 0.6117, 0.7293], ["N", 0.3428, 0.2764, 0.799], ["N", 0.6669, 0.4524, 0.9025], ["N", 0.1899, 0.8649, 0.6768], ["Ta", 0.0312, 0.8542, 0.6969], ["Ta", 0.3143, 0.4853, 0.9345], ["O", 0.0906, 0.9927, 0.7265], ["O", 0.0686, 0.1524, 0.7792], ["O", 0.8682, 0.6646, 0.9598], ["O", 0.8275, 0.1547, 0.8309], ["O", 0.6705, 0.5783, 0.8436], ["Ta", 0.747, 0.0025, 0.873], ["N", 0.4663, 0.1777, 0.9085], ["O", 0.3003, 0.0446, 0.775], ["N", 0.9869, 0.7335, 0.85]]}, "definitions": "The barrier for holes is the channel's valence edge less the insulator's, and that for electrons is the insulator's conduction edge less the channel's. By our own rule, the glass's valence edge passes over one filled level for every 20 anions, which in oxides usually puts it 0.2 to 0.7 eV under the highest, and with nitrogen can put it further. Its conduction edge passes over up to as many empty levels that are spread over fewer than ten atoms.", "run_times": ["r²SCAN and HSE06 on the channel's crystal (4 atoms): 11 s on 16 vCPUs (Intel Xeon).", "melt, quench and vibrations of the glass with PET-MAD, 6 runs (97 atoms): 1,882 to 1,998 s each on 4 vCPUs (AMD EPYC).", "r²SCAN relaxation of the glass in the DFT code, 6 runs (97 atoms): 167 to 480 s each on 16 vCPUs (AMD EPYC).", "levels of the glass in the DFT code, once with HSE06 and twice with dielectric-dependent PBE0, 6 runs (97 atoms): 187 to 452 s each on 16 vCPUs (AMD EPYC, Intel Xeon).", "melt and quench of the insulator on the channel with PET-MAD, 10 runs (276 atoms): 668 to 2,057 s each on 16 vCPUs (AMD EPYC, Intel Xeon).", "r²SCAN relaxation of the stack in the DFT code, 10 runs (366 atoms): 450 to 1,135 s each on 16 vCPUs (AMD EPYC, Intel Xeon)."]}